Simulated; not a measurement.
{"formula": "NbNi4Pd", "space_group": "F-43m", "property": "relaxed structure and formation energy", "method": {"name": "r²SCAN", "program": "dft", "known_error": "On magnetic metals in our tests, it missed measured formation enthalpies by 0.08 eV per atom and volumes by 2% on average. Its competing phases and elements may have used any of our builds. Put on one zero, their energies agreed within 0.13 meV per atom in nine of ten, but about one magnetic run in fifty ended in another state."}, "notes": ["A learned potential took the relaxation's first steps, and DFT finished it. No distortion of lower symmetry was looked for, except any that an order of spins or orbitals brings, so the crystal may be unstable against one.", "The hull is built from a list of measured and predicted phases of these elements, in the same method. Most of those were relaxed by a learned potential and then loosely by DFT, which in a few left the potential's cell as it was.", "In our tests the cohesive energies of 22 transition metals missed by 0.4 eV per atom on average, and a compound carries its elements' errors in proportion.", "The states at the Fermi level are averaged over about 0.1 eV.", "The formation energy is relative to bcc Nb, ferromagnetic fcc Ni and fcc Pd (ferromagnetic in r²SCAN, unlike the real metal; the moments lower that metal by about 10 meV per Pd atom).", "Our list of phases has no other structure of this formula, so none was compared."], "caution": "Some of these results are doubtful; see the notes after them.", "values": {"formation_energy_eV_per_atom": -0.281, "energy_above_hull_meV_per_atom": 0, "cohesive_energy_eV_per_atom": 5.14, "band_gap_eV": 0.0, "states_at_fermi_level_per_eV_per_atom": 0.51, "unenhanced_sommerfeld_coefficient_mJ_per_K2_per_mol_of_atoms": 1.21, "density_g_per_cm3": 9.9, "volume_Å3_per_atom": 12.14, "magnetic_order": "ferromagnetic", "kind_of_order_is_decided_in_this_method": false, "net_moment_μB_per_formula_unit": 0.85, "dimensions_of_bonding": 3, "is_polar": false, "nearest_neighbours_Å": {"Ni–Ni": 2.34, "Nb–Ni": 2.75, "Ni–Pd": 2.75}, "neighbours": {"Nb": "12 Ni at 2.75 Å and 4 Pd at 2.87 Å", "Ni": "6 Ni (3 at 2.34 and 3 at 2.35 Å), 3 Pd at 2.75 Å and 3 Nb at 2.75 Å [icosahedron]", "Pd": "12 Ni at 2.75 Å and 4 Nb at 2.87 Å"}, "lowest_mixture_of_other_formulas": [{"formula": "NbNi3", "space_group": "Pmmn", "share_of_atoms": 0.444, "formation_energy_eV_per_atom": -0.281, "structure_is_from": "the Materials Project"}, {"formula": "Ni", "share_of_atoms": 0.333}, {"formula": "NbPd3", "space_group": "Pmmn", "share_of_atoms": 0.222, "formation_energy_eV_per_atom": -0.442, "structure_is_from": "the Materials Project"}], "energy_above_that_mixture_meV_per_atom": -58}, "structure": {"cell": {"a": 6.629}, "sites": [["Nb", "4a", 0, 0, 0], ["Ni", "16e", 0.6247, 0.6247, 0.6247], ["Pd", "4c", 0.25, 0.25, 0.25]], "relaxed_in": "r²SCAN", "before_relaxation": {"source": "a calculated one from the Alexandria database", "space_group": "F-43m", "cell": {"a": 6.701}, "sites": [["Nb", "4a", 0, 0, 0], ["Ni", "16e", 0.6248, 0.6248, 0.6248], ["Pd", "4c", 0.25, 0.25, 0.25]]}}, "notes_on_the_results": {"notes": ["The relaxed crystal is itself among the listed phases, one from Alexandria.", "The magnetic order is undecided, since the lowest states are too close to rank with confidence. DFT often gives a metal weak moments that the real one lacks, so this one's may not be real."]}, "run_times": {"relaxation_and_ground_state": ["The learned potential PET-OMat, first guess at the structure, which DFT may not use (6 atoms): 8 s on 4 vCPUs (AMD EPYC).", "r²SCAN single point (6 atoms, 5×5×5 k-mesh, spin-polarised): 9 s on 4 vCPUs (AMD EPYC).", "r²SCAN relaxation (6 atoms, 8×8×8 k-mesh, spin-polarised, 5 steps): 19 s on 4 vCPUs (AMD EPYC).", "r²SCAN single point, 9 runs: from 6 s (6 atoms, 9×9×9 k-mesh, light settings) to 1.8 min (12 atoms, 432 k-points, spin-polarised, light settings) on 4 vCPUs (AMD EPYC), summing to 4.4 min.", "r²SCAN single point, 2 runs (12 atoms, 432 k-points, spin-polarised, light settings): 23 to 40 s each on 16 vCPUs (AMD EPYC).", "r²SCAN single point with band energies (6 atoms, 11×11×11 k-mesh, bands at 108 k-points, spin-polarised): 24 s on 4 vCPUs (AMD EPYC).", "Together these used 38 vCPU-minutes."]}}